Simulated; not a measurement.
{"formula": "SrSiO3", "space_group": "Pm-3m", "property": "Seebeck coefficient against doping and temperature", "of": {"carriers": "holes"}, "method": {"name": "Boltzmann equation at a constant relaxation time, on HSE06's bands with spin–orbit coupling, as our own script fitted them to its levels and r²SCAN's", "program": "The DFT code and BoltzTraP2 26.3.1", "known_error": "In our only tests with gaps over 1 eV in r²SCAN, on three oxides and TiCoSb, whose gaps reach 2.2 eV, it fell short of all 14 measured coefficients, typically by a third."}, "notes": ["BoltzTraP2 interpolated the bands from 100 k-points that symmetry leaves distinct, and misses further points near the edges by about 1 meV.", "Each mass is that of one parabolic band with as many holes and the same conductivity or Seebeck coefficient.", "While one sign of carrier conducts, the coefficient depends on how the relaxation time changes with energy, and not on its length. The second set of values has scattering in proportion to the density of states, which in doped crystals missed measurements by more, nearly always falling short, and sometimes had the wrong sign.", "Doping only moves the Fermi level in the static crystal's bands, which is crude at 10²¹ per cm³. Phonon drag and polarons are left out, and whether the crystal can be so doped or so heated isn't calculated.", "The remaining notes are on the crystal's structure and ground state.", "The gap in r²SCAN is typically 20 to 30% too narrow, by our tests."], "caution": "Some of these results are doubtful; see the notes after them.", "structure": {"cell": {"a": 3.658}, "sites": [["Sr", "1a", 0, 0, 0], ["Si", "1b", 0.5, 0.5, 0.5], ["O", "3c", 0, 0.5, 0.5]], "relaxed_in": "r²SCAN", "starting_structure": "a calculated one from the Materials Project"}, "values": {"net_doping_per_cm3": [1e+18, 1e+19, 1e+20, 1e+21], "seebeck_coefficient_microvolt_per_K": {"300 K": [682, 484, 290, 126], "600 K": [778, 580, 382, 194], "900 K": [824, 626, 428, 233]}, "seebeck_coefficient_with_scattering_by_density_of_states_microvolt_per_K": {"300 K": [605, 408, 221, 82], "600 K": [722, 524, 329, 156], "900 K": [783, 585, 388, 202]}, "conductivity_over_relaxation_time_1e18_per_ohm_m_s": {"300 K": [0.019, 0.19, 1.9, 18], "600 K": [0.018, 0.18, 1.8, 18], "900 K": [0.018, 0.17, 1.7, 17]}, "fermi_level_below_the_valence_band_top_eV": {"300 K": [-0.13, -0.07, -0.01, 0.08], "600 K": [-0.33, -0.21, -0.09, 0.05], "900 K": [-0.55, -0.37, -0.19, 0.01]}, "conductivity_mass_in_electron_masses": {"300 K": [1.5, 1.5, 1.5, 1.5], "600 K": [1.6, 1.6, 1.6, 1.6], "900 K": [1.6, 1.6, 1.6, 1.6]}, "seebeck_mass_in_electron_masses": {"300 K": [4.3, 4.3, 4.4, 4.8], "600 K": [4.5, 4.5, 4.5, 4.5], "900 K": [4.3, 4.3, 4.3, 4.2]}, "highest_power_factor_over_relaxation_time_1e10_W_per_m_K2_s": {"300 K": 29, "600 K": 67, "900 K": 94}, "doping_at_that_power_factor_per_cm3": {"300 K": 1e+21, "600 K": 1e+21, "900 K": 1e+21}, "seebeck_coefficient_at_that_power_factor_microvolt_per_K": {"300 K": 126, "600 K": 194, "900 K": 233}, "gap_of_these_bands_eV": 4.72}, "ground_state": {"method": "r²SCAN", "program": "dft", "energy_above_hull_meV_per_atom": 278, "magnetic_order": "none"}, "notes_on_the_results": {"notes": ["The bands are r²SCAN's, corrected by a fit to HSE06's own levels at 58 k-points. Near the edges the fit misses a point that is left out of it by about 1 meV, on average.", "The bands have a gap of 4.72 eV, against a gap of 3.76 eV in r²SCAN with spin–orbit coupling.", "Within 0.3 eV of their top, the valence bands have maxima at R (one valley, shared by 2 bands) and at R (one valley, 0.02 eV lower). Valleys with a barrier of under 15 meV between them count as one.", "The highest power factor is sought among the dopings of 10¹⁷ to 10²¹ per cm³ that give the coefficient the carriers' own sign, and leave the Fermi level within 0.5 eV of the gap. At 300, 600 and 900 K it is still rising at one of those limits.", "The remaining notes are on the crystal's structure and ground state.", "The crystal lies 278 meV per atom above another structure of this formula, a measured one (COD 2006166) in space group C2/c."]}, "run_times": {"this_property": ["r²SCAN+SOC single point with band energies, 4 runs (5 atoms, 256 k-points): from 5 s (bands at 10 k-points) to 11 s (bands at 83 k-points) on 4 vCPUs (Intel Xeon), summing to 28 s.", "Gaussian-process model of a hybrid's correction to the bands, 3 runs: 2 s each on 4 vCPUs (AMD EPYC), summing to 6 s.", "HSE06+SOC single point with band energies, 2 runs (5 atoms, 5×5×5 k-mesh, light settings): 8 s (bands at 20 k-points) and 15 s (bands at 28 k-points) on 16 vCPUs.", "BoltzTraP2, band interpolation and Boltzmann transport (5 atoms, 4 bands, 100 irreducible k-points): 7 s on 4 vCPUs (AMD EPYC).", "BoltzTraP2, band interpolation and search for valleys (5 atoms, 4 bands, 100 irreducible k-points): 4 s on 4 vCPUs (AMD EPYC).", "Together these used 9.1 vCPU-minutes."]}}